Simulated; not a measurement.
{"material": "Ge/Al₀.₉₃₇₅Ga₀.₀₆₂₅As on GaAs(110)", "family": "junctions between semiconductors of different families", "design": {"substrate": "GaAs", "face": "110", "first": "Ge", "second": "Al0.9375Ga0.0625As"}, "junction": "Ge/Al₀.₉₃₇₅Ga₀.₀₆₂₅As on GaAs(110)", "substrate": "GaAs", "face": "110", "method": "VASP. Each layer is strained to the substrate's lattice and relaxed in r²SCAN+rVV10. Its band edges are HSE06's, plus the shift that spin–orbit coupling gives the valence edge in r²SCAN. A superlattice of the two, relaxed in r²SCAN, lines them up. An alloy's conduction edge is the centre of its lowest unfolded valley. Its valence edge comes from the centre of its cell's three top levels, split again by the standard three-band formula, with its parents' calculated splitting under this strain and the cell's own strength of spin–orbit coupling.", "check_against_measurements": {"summary": "Against 14 measured junctions between families, the barrier for holes missed by 0.38 eV on average and by up to 0.75. Ten have germanium or its tin alloy as one side, six of them from one laboratory, and all ten steps came out too large in size. Only two join a III–V to a II–VI, and both came out about 0.2 eV too small. The other two, with silicon and copper chloride, came out 0.6 eV too small, and silicon-rich layers were left out of these rules after that was seen. Ten were measured on (001), where the offset depends on the interface's make-up, and all were calculated on (110). Barriers for electrons missed by 0.34 on average, their changes were no better than predicting none, and the gaps weren't scored.", "properties": {"barrier for holes": {"bar": "missed, with values 0.38 eV off on average against a bar of 0.34, though its error in a change is 0.17 where predicting no change has 0.49", "least_change_taken_as_resolved": "0.65 eV"}}, "failed": {"barrier for electrons": "an error in a change of 0.34 eV, against a bar of 0.17 and 0.33 for predicting no change"}}, "limits": "The atoms are at rest and the interfaces abrupt. Each layer is taken as coherent and uniform, whether or not it could be grown so. This method's gaps are mostly too small, by up to about 0.3 eV in cubic III–V compounds, 0.5 in cubic II–VI ones and 0.9 in ZnO, so it can close a narrow gap that is really open. Real interfaces between families mix and dope each other, which is left out. Against the centre of the top levels in cells of 256 atoms, in r²SCAN without spin–orbit coupling, an alloy's valence edge was mostly within 0.04 eV, but up to 0.12 too low in alloys of very unlike anions, whose highest, partly localised level lay up to 0.18 above it. The small cell also mixes the valleys, so the conduction edge can lie 0.3 eV above the cell's lowest level, and is then uncertain by about 0.1.", "definition": "A barrier is the step in energy that a carrier meets in passing from the first layer into the second, as the mean of the superlattice's two interfaces. For electrons it is the second layer's conduction edge less the first's, and for holes the first layer's valence edge less the second's.", "barriers_eV": {"HSE06": {"electrons": 0.047, "holes": 1.204}, "HSE06 with spin–orbit coupling": {"electrons": 0.047, "holes": 1.206}}, "alignment_as_calculated": "of type I, with both carriers in the first layer, though its smaller barrier is near enough to zero for the method's error to change the type", "first_layer": {"material": "Ge", "cell": "four atoms", "unstrained_a_by_Vegards_law_A": 5.65, "mean_strain_in_plane_percent": 0.02, "strain_along_growth_axis_percent": 0.04, "mean_tensile_stress_in_plane_GPa": -0.0, "mean_bond_lengths_A": {"Ge–Ge": 2.447}, "band_gap_eV": {"HSE06": 0.806, "HSE06 with spin–orbit coupling": 0.711}, "HSE06_valleys_above_conduction_edge_eV": {"L": [0.0, 0.0, -0.0, -0.0], "Γ": [0.08], "Δ": [0.24, 0.24, 0.24], "X": [0.44, 0.44, 0.44]}, "r2SCAN_splitting_of_top_two_valence_bands_eV": 0.002, "structure_before_relaxing": {"cell_A": [[3.996, 0.0, 0.0], [0.0, 5.651, 0.0], [0.0, 0.0, 3.995]], "symbols": ["Ge", "Ge", "Ge", "Ge"], "positions_A": [[0.0, 0.0, 0.999], [0.0, 1.413, 2.996], [1.998, 2.826, 2.996], [1.998, 4.238, 0.999]]}, "structure_after_relaxing": {"cell_A": [[3.996, 0.0, 0.0], [0.0, 5.651, 0.0], [0.0, 0.0, 3.997]], "symbols": ["Ge", "Ge", "Ge", "Ge"], "positions_A": [[0.0, 0.0, 0.999], [-0.0, 1.413, 2.998], [1.998, 2.826, 2.998], [1.998, 4.238, 0.999]]}}, "second_layer": {"material": "Al0.9375Ga0.0625As", "cell": "one special quasirandom structure of 32 atoms", "unstrained_a_by_Vegards_law_A": 5.665, "mean_strain_in_plane_percent": -0.25, "strain_along_growth_axis_percent": 0.17, "mean_tensile_stress_in_plane_GPa": -0.4, "mean_bond_lengths_A": {"Al–As": 2.45, "Ga–As": 2.453}, "band_gap_eV": {"HSE06": 2.058, "HSE06 with spin–orbit coupling": 1.964}, "HSE06_valleys_above_conduction_edge_eV": {"X": [0.01, 0.01, 0.0], "Δ": [0.15, 0.15, 0.13], "L": [0.78, 0.78, 0.74, 0.74], "Γ": [0.74]}, "splitting_of_top_two_valence_bands_from_its_parents_under_this_strain_eV": 0.021, "small_cells_own_highest_level_above_the_valence_edge_eV": -0.002, "structure_before_relaxing": {"cell_A": [[7.992, 0.0, 0.0], [0.0, 11.302, 0.0], [0.0, 0.0, 8.023]], "symbols": ["Al", "As", "Al", "As", "Al", "As", "Al", "As", "Al", "As", "Al", "As", "Al", "As", "Al", "As", "Al", "As", "Al", "As", "Al", "As", "Al", "As", "Al", "As", "Al", "As", "Al", "As", "Ga", "As"], "positions_A": [[0.0, 0.0, 1.003], [0.0, 1.413, 3.009], [1.998, 2.826, 3.009], [1.998, 4.238, 1.003], [0.0, 0.0, 5.015], [0.0, 1.413, 7.02], [1.998, 2.826, 7.02], [1.998, 4.238, 5.015], [0.0, 5.651, 1.003], [0.0, 7.064, 3.009], [1.998, 8.476, 3.009], [1.998, 9.889, 1.003], [0.0, 5.651, 5.015], [0.0, 7.064, 7.02], [1.998, 8.476, 7.02], [1.998, 9.889, 5.015], [3.996, 0.0, 1.003], [3.996, 1.413, 3.009], [5.994, 2.826, 3.009], [5.994, 4.238, 1.003], [3.996, 0.0, 5.015], [3.996, 1.413, 7.02], [5.994, 2.826, 7.02], [5.994, 4.238, 5.015], [3.996, 5.651, 1.003], [3.996, 7.064, 3.009], [5.994, 8.476, 3.009], [5.994, 9.889, 1.003], [3.996, 5.651, 5.015], [3.996, 7.064, 7.02], [5.994, 8.476, 7.02], [5.994, 9.889, 5.015]]}, "structure_after_relaxing": {"cell_A": [[7.992, 0.0, 0.0], [0.0, 11.302, 0.0], [0.0, 0.0, 8.025]], "symbols": ["Al", "As", "Al", "As", "Al", "As", "Al", "As", "Al", "As", "Al", "As", "Al", "As", "Al", "As", "Al", "As", "Al", "As", "Al", "As", "Al", "As", "Al", "As", "Al", "As", "Al", "As", "Ga", "As"], "positions_A": [[0.001, 0.001, 1.002], [-0.001, 1.41, 3.009], [1.998, 2.827, 3.009], [1.998, 4.238, 1.002], [0.001, 0.001, 5.017], [-0.0, 1.412, 7.022], [1.998, 2.827, 7.022], [1.998, 4.238, 5.017], [-0.002, 5.653, 1.004], [0.0, 7.062, 3.009], [1.998, 8.478, 3.009], [1.998, 9.888, 1.004], [-0.002, 5.653, 5.015], [0.003, 7.061, 7.022], [1.998, 8.481, 7.022], [1.998, 9.888, 5.015], [3.995, 0.001, 1.002], [3.997, 1.41, 3.009], [5.994, 2.827, 3.009], [5.994, 4.237, 1.003], [3.995, 0.001, 5.017], [3.996, 1.412, 7.022], [5.994, 2.827, 7.022], [5.994, 4.237, 5.016], [3.997, 5.653, 1.004], [3.995, 7.062, 3.009], [5.994, 8.475, 3.009], [5.994, 9.889, 1.006], [3.997, 5.653, 5.015], [3.993, 7.061, 7.022], [5.994, 8.477, 7.022], [5.994, 9.889, 5.013]]}}, "superlattice_before_relaxing": {"cell_A": [[7.992, 0.0, 0.0], [0.0, 11.302, 0.0], [0.0, 0.0, 32.038]], "symbols": ["Ge", "Ge", "Ge", "Ge", "Ge", "Ge", "Ge", "Ge", "Ge", "Ge", "Ge", "Ge", "Ge", "Ge", "Ge", "Ge", "Ge", "Ge", "Ge", "Ge", "Ge", "Ge", "Ge", "Ge", "Ge", "Ge", "Ge", "Ge", "Ge", "Ge", "Ge", "Ge", "Ge", "Ge", "Ge", "Ge", "Ge", "Ge", "Ge", "Ge", "Ge", "Ge", "Ge", "Ge", "Ge", "Ge", "Ge", "Ge", "Ge", "Ge", "Ge", "Ge", "Ge", "Ge", "Ge", "Ge", "Ge", "Ge", "Ge", "Ge", "Ge", "Ge", "Ge", "Ge", "Al", "As", "Al", "As", "Al", "As", "Al", "As", "Al", "As", "Al", "As", "Al", "As", "Al", "As", "Al", "As", "Al", "As", "Al", "As", "Al", "As", "Al", "As", "Al", "As", "Al", "As", "Ga", "As", "Al", "As", "Al", "As", "Al", "As", "Al", "As", "Al", "As", "Al", "As", "Al", "As", "Al", "As", "Al", "As", "Al", "As", "Al", "As", "Al", "As", "Al", "As", "Al", "As", "Al", "As", "Ga", "As"], "positions_A": [[0.0, 0.0, 0.999], [0.0, 1.413, 2.998], [1.998, 2.826, 2.998], [1.998, 4.238, 0.999], [0.0, 0.0, 4.996], [0.0, 1.413, 6.994], [1.998, 2.826, 6.994], [1.998, 4.238, 4.996], [0.0, 0.0, 8.993], [0.0, 1.413, 10.991], [1.998, 2.826, 10.991], [1.998, 4.238, 8.993], [0.0, 0.0, 12.99], [0.0, 1.413, 14.988], [1.998, 2.826, 14.988], [1.998, 4.238, 12.99], [0.0, 5.651, 0.999], [0.0, 7.064, 2.998], [1.998, 8.477, 2.998], [1.998, 9.889, 0.999], [0.0, 5.651, 4.996], [0.0, 7.064, 6.994], [1.998, 8.477, 6.994], [1.998, 9.889, 4.996], [0.0, 5.651, 8.993], [0.0, 7.064, 10.991], [1.998, 8.477, 10.991], [1.998, 9.889, 8.993], [0.0, 5.651, 12.99], [0.0, 7.064, 14.988], [1.998, 8.477, 14.988], [1.998, 9.889, 12.99], [3.996, 0.0, 0.999], [3.996, 1.413, 2.998], [5.994, 2.826, 2.998], [5.994, 4.238, 0.999], [3.996, 0.0, 4.996], [3.996, 1.413, 6.994], [5.994, 2.826, 6.994], [5.994, 4.238, 4.996], [3.996, 0.0, 8.993], [3.996, 1.413, 10.991], [5.994, 2.826, 10.991], [5.994, 4.238, 8.993], [3.996, 0.0, 12.99], [3.996, 1.413, 14.988], [5.994, 2.826, 14.988], [5.994, 4.238, 12.99], [3.996, 5.651, 0.999], [3.996, 7.064, 2.998], [5.994, 8.477, 2.998], [5.994, 9.889, 0.999], [3.996, 5.651, 4.996], [3.996, 7.064, 6.994], [5.994, 8.477, 6.994], [5.994, 9.889, 4.996], [3.996, 5.651, 8.993], [3.996, 7.064, 10.991], [5.994, 8.477, 10.991], [5.994, 9.889, 8.993], [3.996, 5.651, 12.99], [3.996, 7.064, 14.988], [5.994, 8.477, 14.988], [5.994, 9.889, 12.99], [0.001, 0.001, 16.989], [7.991, 1.41, 18.997], [1.998, 2.827, 18.997], [1.998, 4.238, 16.99], [0.001, 0.001, 21.005], [7.992, 1.412, 23.009], [1.998, 2.827, 23.009], [1.998, 4.238, 21.004], [7.99, 5.653, 16.991], [0.0, 7.062, 18.997], [1.998, 8.478, 18.997], [1.998, 9.888, 16.991], [7.99, 5.653, 21.002], [0.003, 7.061, 23.009], [1.998, 8.481, 23.009], [1.998, 9.888, 21.003], [3.995, 0.001, 16.989], [3.997, 1.41, 18.997], [5.994, 2.827, 18.997], [5.994, 4.237, 16.991], [3.995, 0.001, 21.005], [3.996, 1.412, 23.009], [5.994, 2.827, 23.009], [5.994, 4.237, 21.003], [3.997, 5.653, 16.991], [3.995, 7.062, 18.997], [5.994, 8.475, 18.997], [5.994, 9.889, 16.993], [3.997, 5.653, 21.002], [3.993, 7.061, 23.009], [5.994, 8.477, 23.009], [5.994, 9.889, 21.001], [0.001, 0.001, 25.014], [7.991, 1.41, 27.022], [1.998, 2.827, 27.022], [1.998, 4.238, 25.015], [0.001, 0.001, 29.03], [7.992, 1.412, 31.034], [1.998, 2.827, 31.034], [1.998, 4.238, 29.029], [7.99, 5.653, 25.016], [0.0, 7.062, 27.022], [1.998, 8.478, 27.022], [1.998, 9.888, 25.016], [7.99, 5.653, 29.027], [0.003, 7.061, 31.034], [1.998, 8.481, 31.034], [1.998, 9.888, 29.028], [3.995, 0.001, 25.014], [3.997, 1.41, 27.022], [5.994, 2.827, 27.022], [5.994, 4.237, 25.016], [3.995, 0.001, 29.03], [3.996, 1.412, 31.034], [5.994, 2.827, 31.034], [5.994, 4.237, 29.028], [3.997, 5.653, 25.016], [3.995, 7.062, 27.022], [5.994, 8.475, 27.022], [5.994, 9.889, 25.018], [3.997, 5.653, 29.027], [3.993, 7.061, 31.034], [5.994, 8.477, 31.034], [5.994, 9.889, 29.026]]}, "superlattice_after_relaxing": {"cell_A": [[7.992, 0.0, 0.0], [0.0, 11.302, 0.0], [0.0, 0.0, 32.038]], "symbols": ["Ge", "Ge", "Ge", "Ge", "Ge", "Ge", "Ge", "Ge", "Ge", "Ge", "Ge", "Ge", "Ge", "Ge", "Ge", "Ge", "Ge", "Ge", "Ge", "Ge", "Ge", "Ge", "Ge", "Ge", "Ge", "Ge", "Ge", "Ge", "Ge", "Ge", "Ge", "Ge", "Ge", "Ge", "Ge", "Ge", "Ge", "Ge", "Ge", "Ge", "Ge", "Ge", "Ge", "Ge", "Ge", "Ge", "Ge", "Ge", "Ge", "Ge", "Ge", "Ge", "Ge", "Ge", "Ge", "Ge", "Ge", "Ge", "Ge", "Ge", "Ge", "Ge", "Ge", "Ge", "Al", "As", "Al", "As", "Al", "As", "Al", "As", "Al", "As", "Al", "As", "Al", "As", "Al", "As", "Al", "As", "Al", "As", "Al", "As", "Al", "As", "Al", "As", "Al", "As", "Al", "As", "Ga", "As", "Al", "As", "Al", "As", "Al", "As", "Al", "As", "Al", "As", "Al", "As", "Al", "As", "Al", "As", "Al", "As", "Al", "As", "Al", "As", "Al", "As", "Al", "As", "Al", "As", "Al", "As", "Ga", "As"], "positions_A": [[0.004, 0.023, 1.039], [-0.001, 1.512, 2.988], [1.998, 2.926, 2.997], [1.998, 4.265, 0.954], [-0.0, 0.087, 4.984], [-0.0, 1.497, 6.987], [1.998, 2.911, 7.002], [1.998, 4.321, 5.003], [-0.0, 0.085, 8.987], [-0.0, 1.498, 10.984], [1.998, 2.912, 11.004], [1.998, 4.323, 9.002], [0.0, 0.1, 12.986], [0.0, 1.436, 15.03], [1.998, 2.846, 14.944], [1.998, 4.338, 13.0], [-0.001, 5.675, 1.039], [0.002, 7.161, 2.987], [1.998, 8.578, 3.002], [1.998, 9.911, 0.956], [0.001, 5.736, 4.984], [0.0, 7.148, 6.986], [1.998, 8.562, 7.002], [1.998, 9.975, 5.005], [0.0, 5.737, 8.987], [0.0, 7.149, 10.984], [1.998, 8.563, 11.004], [1.998, 9.974, 9.002], [0.0, 5.751, 12.986], [-0.0, 7.087, 15.03], [1.998, 8.497, 14.944], [1.998, 9.989, 13.0], [3.991, 0.023, 1.039], [3.997, 1.512, 2.988], [5.994, 2.928, 3.0], [5.994, 4.264, 0.956], [3.996, 0.087, 4.984], [3.996, 1.497, 6.987], [5.994, 2.911, 7.002], [5.994, 4.323, 5.004], [3.996, 0.085, 8.987], [3.996, 1.498, 10.984], [5.994, 2.912, 11.004], [5.994, 4.323, 9.002], [3.996, 0.1, 12.986], [3.996, 1.437, 15.03], [5.994, 2.846, 14.944], [5.994, 4.338, 13.0], [3.997, 5.675, 1.039], [3.994, 7.161, 2.987], [5.994, 8.57, 3.003], [5.994, 9.92, 0.968], [3.995, 5.736, 4.984], [3.995, 7.148, 6.986], [5.994, 8.561, 7.001], [5.994, 9.975, 5.003], [3.996, 5.737, 8.987], [3.996, 7.149, 10.984], [5.994, 8.563, 11.004], [5.994, 9.973, 9.001], [3.996, 5.751, 12.986], [3.996, 7.087, 15.03], [5.994, 8.497, 14.945], [5.994, 9.989, 13.0], [0.0, -0.042, 16.996], [7.991, 1.326, 19.028], [1.998, 2.735, 19.006], [1.998, 4.181, 17.018], [0.001, -0.08, 21.024], [7.992, 1.335, 23.02], [1.998, 2.748, 23.005], [1.998, 4.16, 21.003], [7.992, 5.608, 16.996], [0.0, 6.978, 19.027], [1.998, 8.386, 19.006], [1.998, 9.832, 17.018], [7.99, 5.572, 21.022], [0.003, 6.983, 23.02], [1.998, 8.402, 23.005], [1.998, 9.81, 21.002], [3.996, -0.042, 16.996], [3.996, 1.326, 19.028], [5.994, 2.735, 19.005], [5.994, 4.181, 17.017], [3.995, -0.08, 21.024], [3.996, 1.335, 23.02], [5.994, 2.748, 23.005], [5.994, 4.158, 21.001], [3.996, 5.608, 16.996], [3.996, 6.978, 19.027], [5.994, 8.385, 19.007], [5.994, 9.833, 17.018], [3.997, 5.572, 21.022], [3.992, 6.983, 23.02], [5.994, 8.4, 23.005], [5.994, 9.812, 20.999], [0.0, -0.078, 25.017], [7.991, 1.332, 27.021], [1.998, 2.746, 27.001], [1.998, 4.161, 25.003], [-0.002, -0.093, 29.018], [7.992, 1.357, 31.003], [1.998, 2.786, 31.026], [1.998, 4.156, 28.996], [7.99, 5.574, 25.02], [-0.0, 6.984, 27.023], [1.998, 8.396, 27.001], [1.998, 9.811, 25.005], [7.989, 5.563, 29.02], [-0.004, 7.012, 31.008], [1.998, 8.435, 31.027], [1.998, 9.804, 28.996], [3.996, -0.078, 25.017], [3.996, 1.332, 27.021], [5.994, 2.745, 27.001], [5.994, 4.159, 25.004], [3.997, -0.093, 29.018], [3.995, 1.357, 31.003], [5.994, 2.784, 31.027], [5.994, 4.152, 28.995], [3.998, 5.574, 25.02], [3.996, 6.984, 27.023], [5.994, 8.395, 27.006], [5.994, 9.811, 25.009], [3.999, 5.563, 29.02], [4.0, 7.012, 31.008], [5.994, 8.455, 31.06], [5.994, 9.802, 29.001]]}, "run_times": ["r²SCAN+rVV10 relaxation of a strained layer in VASP, 2 runs (4 to 32 atoms): 121 to 489 s each on 16 vCPUs (AMD EPYC).", "r²SCAN and HSE06 levels of a strained layer in VASP, 2 runs (4 to 32 atoms): 413 to 595 s each on 16 vCPUs (AMD EPYC).", "r²SCAN levels of a strained layer, without and with spin–orbit coupling, in VASP, 2 runs (4 to 32 atoms): 45 to 236 s each on 16 vCPUs (AMD EPYC).", "r²SCAN relaxation of the superlattice in VASP (128 atoms): 1,245 s on 60 vCPUs (AMD EPYC)."]}